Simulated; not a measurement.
{"step": "Rh(CH3CH(CH2)CH3)Cl2* → Rh(CH3C(CH2)CH3)Cl2* + H*", "abbreviations": {"CH3CH(CH2)CH3": "isobutyl, C4H9"}, "face": "RhAl(110)", "about": "Part of a network of reactions for the thermal atomic layer deposition of RhAl on itself. The slab was cut from the crystal at rev-vdW-DF2's lattice (a = 2.990 Å), and is 6.4 Å thick, with its lowest 50% of atoms held and Al and Rh outermost. In rev-vdW-DF2 it had the lowest surface energy of 8 endings of 5 low-index faces that aren't polar, each in its smallest cell, at chemical potentials midway between those of the film's equilibria with its two neighbouring solids. In rev-vdW-DF2's tests of this slab with Cl, CO and an adatom, a finer k-mesh than the energies' moved an energy of adsorption by up to 0.04 eV (2.3%), a wider cell (where the site was the same) by 0.009 eV (0.5%), and more held layers by 0.06 eV (3.7%), where the percentages are of those energies' mean size.", "method": "Plane-wave PAW DFT in our DFT code. rev-vdW-DF2 made the structures and vibrations, from starts that learned potentials proposed, and r²SCAN+rVV10, optB88-vdW and RPBE are single points on those structures. optB88-vdW is close kin to rev-vdW-DF2, so their agreement shows little, and RPBE has no dispersion, so it binds large fragments too weakly. A star marks what is adsorbed. Each fragment is alone in its cell on a clean face, where a film that grows is crowded and rough. Energies are electronic, with no zero-point energy unless they say so. The slab is Al32Rh32, with its lowest 32 atoms held, in a cell of 1.01 nm² by 25 Å, with a dipole correction. Its k-mesh is 2×2 shifted for structures and 3×3 for energies, which are extrapolated from a Gaussian smearing of 0.2 eV. Each energy had a search for lower electronic states. rev-vdW-DF2's also tested for a magnet, and the other methods have spin only where it found one. Wavenumbers are with the slab held still, so by the reduced mass the stretch of a bond to one of its atoms is too low, by up to about half where that atom is much the lighter. Reactants and products are each at their lowest found, and apart, from runs that aren't among those timed here. Atoms count as bonded within 1.22 times the sum of their covalent radii plus 0.1 Å, and hollows of different stacking aren't told apart.", "search": "The learned potential PET-MAD began 18 scans and 40 guesses with the bonds half made, and refined the lowest, which it also tried at 24 other places. Another learned potential climbed from 32 copies of the lowest tops. DFT tried 5 of the lowest paths, and a lower one may exist. Moves between sites and conformers are taken to be faster than the step. One calculator jumped between all these structures, which is the likely cause of any warning on its trajectory's energy.", "known_errors": ["Against 15 barriers of small molecules on Ru, Rh, Ir and NiAl, derived from measurements (three are those of functionals that match molecular beams, one of them RPBE), the mean absolute error was 0.41 eV (46% of the mean size) in rev-vdW-DF2, 0.50 (55%) in r²SCAN+rVV10, 0.35 (39%) in optB88-vdW and 0.16 (18%) in RPBE. On average rev-vdW-DF2 put the 7 from the gas 0.56 eV (77%) too low, the 5 splittings on the surface 0.29 eV (31%) too low and the 3 recombinations 0.28 eV (22%) too high. In rev-vdW-DF2, 29 differences between them of over 0.2 eV (0.87 on average) were 58% off, and 86% had the right sign. So rev-vdW-DF2 missed our pass mark (0.2 eV and 25%, with differences under 50% off and 85% right in sign). RPBE met it. Trends between faces are barely tested. No measured case had a halogen, a precursor or a large ligand, or was on Mo or a silicide.", "In all 26 whole reactions that were checked against tabulated enthalpies (of metal halides, carbonyls and RuO₄), all four methods put the way from the gaseous precursor to the film too far uphill, by a mean 1.6 to 1.9 eV a molecule (47% to 57% of the mean size). Their spread doesn't show this error, and how it's shared among the steps is unknown.", "A random 162 steps were searched again on PET-MAD alone, about three times as hard and from another seed. In rev-vdW-DF2 its top was over 0.1 eV lower (about 14% of a typical barrier) in 24, and that much higher in 11. Only 10 of the lower ones were converged saddles that lead to the products, and those were at most 0.5 eV lower.", "As a test of the program alone, VASP made r²SCAN+rVV10 single points on the same structures for 1099 steps of smaller fragments without spin. Its barriers differed from our DFT code's by a mean 0.004 eV (0.6% of their mean size), and by at most 0.03."], "outcome": "The top is a saddle that was converged on DFT's forces, with a negative curvature along its mode. DFT relaxations from its two sides gave the structures before and after it. Those could stop at 0.05 eV/Å, so either may be a shelf and no true minimum. The saddle's mode hardly changes the reacting C–H distance, so it's mainly another motion, such as a turn, a slide or an approach to the slab.", "top_above_the_reactants_eV": {"rev-vdW-DF2": 0.27, "r²SCAN+rVV10": 0.25, "optB88-vdW": 0.29, "RPBE": 0.38, "range": "0.13 eV, 44% of their mean size (0.04 eV without RPBE)"}, "reaction_energy_eV": {"rev-vdW-DF2": -0.35, "r²SCAN+rVV10": -0.49, "optB88-vdW": -0.3, "RPBE": -0.1, "range": "0.39 eV, 126% of their mean size (0.19 eV without RPBE)", "signs": "agree"}, "rates": {"about": "By transition-state theory, at kT/h over the highest in free energy of the top and the two sides, with no tunnelling, diffusion or count of equivalent paths. Where two fragments meet, a constant is per site, and is to be multiplied by both coverages. The adsorbate's atoms vibrate harmonically on a rigid slab, with imaginary modes and those under 50 cm⁻¹ raised to that, which understates the entropy of what is loosely bound.", "°C": [200, 300, 400], "forward": {"rev-vdW-DF2_zero_point_change_to_the_top_eV": -0.07, "rev-vdW-DF2_prefactor_over_the_top_at_300_°C_per_s": "5.3e+12", "log10_rate_constant_per_s": {"rev-vdW-DF2": [10.5, 10.9, 11.2], "r²SCAN+rVV10": [10.7, 11.1, 11.4], "optB88-vdW": [10.4, 10.8, 11.1], "RPBE": [9.4, 10.0, 10.4], "range": [1.3, 1.1, 1.0], "range_without_RPBE": [0.3, 0.3, 0.3]}}, "backward": {"rev-vdW-DF2_zero_point_change_to_the_top_eV": 0.12, "rev-vdW-DF2_prefactor_over_the_top_at_300_°C_per_s": "3.9e+12", "log10_rate_constant_per_s": {"rev-vdW-DF2": [4.7, 6.1, 7.0], "r²SCAN+rVV10": [3.4, 5.0, 6.1], "optB88-vdW": [5.1, 6.4, 7.3], "RPBE": [6.3, 7.4, 8.1], "range": [2.9, 2.4, 2.0], "range_without_RPBE": [1.7, 1.4, 1.2]}}}, "in_rev-vdW-DF2": {"apart": {"Rh(CH3CH(CH2)CH3)Cl2*": "Rh to 2 Al and 2 Rh; Cl to 1 Rh (×2)", "Rh(CH3C(CH2)CH3)Cl2*": "Rh to 2 Al and 2 Rh; Cl to 1 Al and 1 Rh (×2)", "H*": "H to 1 Al and 2 Rh"}, "along_the_path": {"before": {"eV_against_the_top_on_the_structures_mesh": -0.12, "parting_C5–H6_Å": 1.11, "bonded": "Rh to 2 Al and 2 Rh; Cl to 1 Al and 1 Rh (×2)"}, "top": {"eV_against_the_top_on_the_structures_mesh": 0.0, "parting_C5–H6_Å": 1.18, "bonded": "Rh to 2 Al and 2 Rh; Cl to 1 Al and 1 Rh; Cl to 1 Rh"}, "after": {"eV_against_the_top_on_the_structures_mesh": -1.34, "parting_C5–H6_Å": 2.13, "bonded": "Rh to 2 Al and 2 Rh; H to 1 Rh; Cl to 1 Al and 2 Rh; Cl to 1 Rh"}}, "at_the_top": {"bonds_to_the_slab_Å": {"Rh1–Al(s)": [2.43, 2.5], "Rh1–Rh(s)": [2.85, 2.98], "Cl15–Al(s)": [2.49], "Cl15–Rh(s)": [2.56], "Cl16–Rh(s)": [2.54]}, "own_bonds_Å": {"Rh1–C2": 2.07, "Rh1–C5": 2.49, "C2–C5": 1.5, "Rh1–H6": 1.97, "C5–H6": 1.18, "C5–C7": 1.53, "C5–C11": 1.53, "Rh1–Cl15": 2.75, "Rh1–Cl16": 2.46}, "bader_charge_e": -1.4, "bader_charges_e": {"Rh1": -0.36, "C2": -0.12, "C5": 0.01, "C7": 0.03, "C11": 0.03, "Cl15": -0.61, "Cl16": -0.48}, "work_function_eV": {"clean": 5.05, "with_it": 4.53}, "d_band_centre_of_the_bonded_atoms_when_clean_eV": -1.61, "largest_move_of_a_slab_atom_Å": 0.17, "wavenumbers_cm-1": "65i 34 45 62 77 84 104 112 143 147 168 195 203 214 221 242 355 392 408 531 726 799 879 946 951 953 968 1068 1103 1185 1205 1333 1347 1364 1419 1430 1430 1444 1454 2066 2933 2937 2991 2997 3001 3015 3028 3069", "structure_Å": "Rh1 0.00 0.00 1.81; C2 0.35 -0.08 3.85; H3 -0.27 -0.89 4.25; H4 0.17 0.88 4.34; C5 1.77 -0.42 3.51; H6 1.81 -0.56 2.34; C7 2.25 -1.78 4.03; H8 3.24 -2.02 3.62; H9 1.55 -2.58 3.76; H10 2.33 -1.75 5.13; C11 2.76 0.71 3.80; H12 2.41 1.67 3.38; H13 3.74 0.49 3.35; H14 2.89 0.83 4.88; Cl15 -0.59 -2.67 2.06; Cl16 -0.18 2.43 2.17; Al(s) 0.97 1.14 -0.10; Al(s) -0.97 -1.38 -0.02; Rh(s) -1.76 1.07 -0.16; Rh(s) 1.73 -1.35 -0.20; Rh(s) 0.06 -3.81 -0.15; Rh(s) -0.10 3.52 -0.12"}}, "notes": ["Past the top further bonds part, to give RhH(CH3C(CH2)CH3)Cl* + Cl*, so the path doesn't end at the equation's products, and any backward rate follows only from detailed balance."], "run_times": ["a search for a fragment's poses with the learned potential PET-MAD (80 atoms): 590 s on 16 vCPUs (Intel Xeon).", "a search for a step's saddles with the learned potential PET-MAD (80 atoms): 1,436 s on 16 vCPUs (Intel Xeon).", "rev-vdW-DF2 search for a saddle and its ends in our DFT code, with the learned potential PET-MAD choosing the steps, 2 runs (80 atoms): 356 to 2,245 s each on 16 vCPUs (AMD EPYC, Intel Xeon).", "rev-vdW-DF2 relaxation of a slab in our DFT code (64 atoms): 21 s on 16 vCPUs (AMD EPYC).", "rev-vdW-DF2 single point on a slab in our DFT code, with a search for lower electronic states, 3 runs (64 to 80 atoms): 12 to 250 s each on 16 vCPUs (AMD EPYC, Intel Xeon).", "r²SCAN+rVV10 single point on a slab in our DFT code, with a search for lower electronic states, 2 runs (64 to 80 atoms): 72 to 129 s each on 16 vCPUs (AMD EPYC).", "optB88-vdW single point on a slab in our DFT code, with a search for lower electronic states, 2 runs (64 to 80 atoms): 21 to 81 s each on 16 vCPUs (AMD EPYC).", "RPBE single point on a slab in our DFT code, with a search for lower electronic states, 2 runs (64 to 80 atoms): 18 to 22 s each on 16 vCPUs (AMD EPYC).", "searches for saddles and their ends with a learned potential, and not DFT (80 atoms): 21 s on one shared H100.", "rev-vdW-DF2 force constants of an adsorbate by finite differences in our DFT code, 3 runs (80 atoms): 358 to 1,118 s each on 16 vCPUs (AMD EPYC, Intel Xeon)."]}